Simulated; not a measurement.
{"film": "amorphous In₂O₃", "defect": "an oxygen vacancy", "method": "Plane-wave PAW DFT in VASP 6.6.1, with the potentials In_d, Ga_d_GW, Zn, O and H, at 450 eV, in a periodic amorphous cell of about 72 metal atoms, made self-consistent at the one k-point (¼, ¼, ¼). Each run begins with a rough one in PBEsol, which in a charged cell gives a BRMIX warning, as it starts from neutral atoms. Every run is a single point at a structure that r²SCAN relaxed in our DFT code, in a cell that a learned potential had quenched. A defect's structure is a minimum from a search about one site. It needn't be the lowest there, nor its charge the stable one. The cell has one defect for about 100 O, and a uniform background cancels any charge. Its O are matched to the perfect film's by the least movement, which also names any vacant site, and a distance from the defect is from the nearest of that site and its H. r²SCAN and LAK are meta-GGAs, and HSE06 is a screened hybrid. A shift is a core electron's binding energy, as XPS sees it, less its element's mean in the perfect cell. An initial-state shift has no hole, and is that of the depth of r²SCAN's 1s level, for the metals too. A shift with the hole comes from the cost in total energy of taking an electron from one atom's O 1s, In 3d, Ga 2p or Zn 2p shell and out of the cell, while the valence electrons relax, without spin, and the atoms and the other core electrons are held. That cost less the 1s level's depth is set against its mean over eight O, or two atoms of that metal, drawn at random from the perfect cell, and the difference is added to the initial-state shift. A defect's cell is aligned with the perfect one on the levels of the half of the atoms that lie furthest from the defect. The atoms described are any hydroxyl's O, the nearest metal to any H on metal and, where electrons are trapped, the nearby metal or pair of metals whose spheres gain most s electrons in r²SCAN. Beside an H, those must also match the metals that hold the electrons in our DFT code. If that leaves no O or no metal, the most changed one is added, which is that within 4 Å whose 1s level the defect moves most, up or down. In, Ga and Zn count as bonded to O within 2.65, 2.35 and 2.5 Å, and to H within 2.45, 2.2 and 2.25, and H to O within 1.3.", "film's_making": "The film is modelled by 7 cubic, periodic and stoichiometric cells of 180 atoms, with no surface and no hydrogen of their own. A learned potential cooled each from a melt, at 30 K/ps from 1,900 to 700 K, at no pressure. Most compositions were cooled more slowly, but those like this one then tend to crystallise. 5 more of this film's cells were dropped for beginning to crystallise. r²SCAN relaxed the cells to zero pressure, though a cube keeps a shear stress of about 1 GPa, and aged them: it put a vacancy (neutral, and +2) or a proton at each O, or a hydride beside each metal atom, relaxed, undid that and relaxed again, and kept any form that was over 0.04 eV lower with no O–O or metal–metal bond. A wider search can still find lower ones. A sputtered or ALD film isn't made so, and its structure may differ.", "known_errors": "An initial-state shift can have the wrong sign beside a defect: in our first 450 or so defects, r²SCAN's hole added 0.4 to 1.0 eV at a hydroxyl, and took 0.3 to 1.0 eV from a metal with trapped electrons, 0.2 ± 0.1 from a hydride's metal and 0.1 ± 0.2 from an O beside a vacancy. Beside a charged defect that was alone, with no free carriers, the shifts would be roughly 0.2 eV higher for each positive charge and lower for each negative one, which can be 100% of them, and that isn't added. The few drawn atoms leave the zero of the shifts with a hole unsure by about 0.04 eV, or 8% of a shift of 0.5 eV. In five defects' cells, a cutoff of 600 eV or four k-points moved r²SCAN's shifts by at most 0.01 eV, or 2% of their mean size. Between gases, such shifts were within about 5% of those of PySCF with all electrons, though each metal had only two or three gases. No larger cell was tried, and no second code has repeated a film.", "lab_check": "Against hydroxyls' measured O 1s shifts in eight crystalline hydroxides and oxyhydroxides, r²SCAN's were 14% (0.16 eV) off on average, mostly too small, which passes our bar of 25%. LAK's and HSE06's were 12% off. In amorphous InGaZnO₄, ZnGa₂O₄ and ZnAl₂O₄, seven separations of O 1s from a metal's line, less the same in that metal's own oxide, were 92% (0.23 eV) off in r²SCAN, which misses that bar, though the sources themselves scatter by 0.1 to 0.3 eV. The shifts of metal–metal bonds in GaSe and InSe had the right sign and were 33% too small, but are too few for a test. No shift at a vacancy or a hydride was checked.", "series": "XPS shifts: oxygen vacancies in amorphous In₂O₃", "cell": {"name": "cell 2, site 78", "atoms_with_no_defect": "In72 O108", "side_Å": 13.55, "film's_density_g/cm³": 6.77}, "charge": "0", "metals_about_the_vacant_site_in_the_perfect_film": "In3", "atoms_within_4_Å_of_the_defect_or_described_below,_by_their_numbers_in_this_cell,_xyz_in_Å": "the vacant site: 0.00 0.00 0.00; In 28: 0.03 1.17 -0.95; In 23: 0.93 -1.07 1.43; In 69: -1.38 -1.43 -1.07; O 167: -0.25 -2.71 0.41; O 130: 2.42 -1.45 0.04; O 170: -1.40 2.50 -0.18; O 116: -1.59 0.37 -2.41; O 102: -2.80 -0.88 0.37; O 166: 1.60 2.53 -0.65; O 75: -0.51 -0.83 3.03; O 93: 0.94 0.83 -2.94; O 105: 1.97 0.58 2.50; O 147: 0.08 -2.28 -2.37; In 64: 2.47 2.06 1.16; In 38: -2.45 -1.08 2.42; O 178: 0.02 2.65 2.52; In 68: 1.76 -3.07 -1.24; In 37: -2.02 2.70 1.81; In 35: 3.64 -0.37 -1.20", "about_this_form": ["In r²SCAN this form's highest filled level lies over the conduction edge or within 0.3 eV of it, so in a larger cell the band may take its electrons."], "atoms": [{"line": "O 1s of atom 167", "is": "the most changed O within 4 Å", "neighbours_(and_how_many_O_each_metal_has)": "In at 2.11 Å (5 O), In at 2.26 Å (5 O), In at 2.26 Å (5 O), In at 2.62 Å (6 O)", "from_the_defect_Å": 2.75, "in_the_perfect_film": "In at 2.08 Å (5 O), In at 2.28 Å (6 O), In at 2.32 Å (6 O), In at 2.52 Å (6 O)", "moved_from_there_Å": 0.13, "initial-state_shift_in_r²SCAN_eV": 0.29, "of_which_the_change_from_the_perfect_film_eV": 0.24, "shift_with_the_hole_eV": {"r²SCAN": -0.04, "LAK": -0.06, "HSE06": -0.09}}, {"line": "In 3d of atom 28", "is": "a metal with a share of the trapped electrons", "neighbours": "O at 2.10, 2.11, 2.21 and 2.32 Å; nearest metal In at 2.96 Å", "from_the_defect_Å": 1.51, "in_the_perfect_film": "O at 2.07, 2.07, 2.07, 2.16 and 2.19 Å; nearest metal In at 3.15 Å", "moved_from_there_Å": 0.58, "s_electrons_gained_in_r²SCAN": 0.12, "initial-state_shift_in_r²SCAN_eV": 0.28, "of_which_the_change_from_the_perfect_film_eV": 0.61, "shift_with_the_hole_eV": {"r²SCAN": -0.51, "LAK": -0.55, "HSE06": -0.59}}], "other_atoms_within_4_Å": {"columns": "the atom (and its neighbours), its distance from the defect in Å, its initial-state shift in r²SCAN, and the change in that from the perfect film, in eV", "rows": ["In 23 (5 O, was 6 O) 2.01 0.19 0.60", "In 69 (5 O, was 6 O) 2.26 0.10 0.46", "O 130 (In3) 2.82 -0.07 0.18", "O 170 (In3) 2.87 -0.11 0.00", "O 116 (In4) 2.91 0.10 0.02", "O 102 (In3) 2.95 -0.05 0.09", "O 166 (In3) 3.06 -0.01 -0.05", "O 75 (In4) 3.18 0.65 0.13", "O 93 (In4) 3.20 0.08 0.00", "O 105 (In4) 3.23 0.34 0.10", "O 147 (In4) 3.29 0.25 0.11", "In 64 (4 O, was 5 O) 3.42 0.27 -0.01", "In 38 (5 O) 3.61 0.07 0.00", "O 178 (In3, was In4) 3.65 -0.18 -0.23", "In 68 (6 O) 3.75 -0.01 0.11", "In 37 (6 O, was 5 O) 3.83 -0.10 -0.13", "In 35 (5 O) 3.85 0.06 0.05"]}, "initial-state_shifts_in_r²SCAN_of_the_cell's_107_O": {"mean_change_from_the_perfect_film_of_the_11_within_4_Å_eV": 0.05, "greatest_eV": {"here": 0.92, "at_the_same_sites_in_the_perfect_film": 0.89}, "number_over_+0.8_eV": {"here": 2, "at_the_same_sites_in_the_perfect_film": 2}}, "mean_seconds_for_one_hole_on_16_vCPUs,_with_the_last_two_starting_from_r²SCAN's_orbitals": {"the start in PBEsol": 316, "r²SCAN": 418, "LAK": 606, "HSE06": 2322}, "run_times": ["r²SCAN ground state, with core levels and field gradients, in VASP, 2 runs (179 to 180 atoms): 548 to 587 s each on 16 vCPUs (AMD EPYC, Intel Xeon).", "single points with a core hole in r²SCAN, then LAK, then HSE06, in VASP, 2 runs (179 atoms): 3,063 to 4,261 s each on 16 vCPUs (AMD EPYC).", "LAK ground state, with core levels and field gradients, in VASP (179 atoms): 662 s on 16 vCPUs (Intel Xeon).", "HSE06 ground state, with core levels and field gradients, in VASP (179 atoms): 2,044 s on 16 vCPUs (AMD EPYC)."]}